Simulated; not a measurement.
{"material": "amorphous Mg₀.₆Lu₀.₄O₁.₀₃N₀.₁₁ on Ge", "family": "amorphous insulators on silicon, germanium and other cubic channels", "design": {"channel": "Ge", "host": "Mg", "guest": "Lu", "share": 0.4, "nitrogen": 0.1}, "what": "one periodic stack of amorphous Mg₀.₆Lu₀.₄O₁.₀₃N₀.₁₁ and Ge(001), with two interfaces", "formula": "Lu27Mg40Ge88N9O83", "method": "A stack is periodic, with two abrupt interfaces on Ge(001), and has no native oxide, interlayer, hydrogen or fixed charge. The insulator has just enough extra anions to take the electrons of the faces' cut bonds. The insulator was melted and quenched between the faces by the learned potential PET-MAD, with every mass set to 25 u, under restraints that keep the channel whole, its back bonds free of anions, the anions apart and the film unpolarised. Then r²SCAN relaxed it for up to about eight steps at one k-point, with the channel's inner planes held, and lined up the two sides by the potentials at their atoms. The insulator's edges are medians over 6 cells of the glass alone, which PET-MAD quenched and r²SCAN relaxed. They are from PBE0 with 1/ε∞ of exact exchange, in one snapshot of PET-MAD's zero-point and 300 K vibrations. The channel's edges are HSE06's at r²SCAN's lattice, with the valence edge raised as spin–orbit coupling raises r²SCAN's. The code is our DFT code, but for the channel's lattice and spin–orbit shift and the glass's ε∞, which are VASP's.", "check_against_measurements": {"summary": "This method failed its check, against internal photoemission from one group on 12 channels and photoemission from seven groups on silicon. Between channels, a change in the insulator's conduction edge over the channel's valence edge was 0.68 eV off (root mean square), where 0.5 was allowed and predicting no change gives 0.70. A change of insulator was 0.69 eV off for electrons, against 0.64, and 0.87 for holes, against 0.92. Without silica, both were about twice as far off as predicting no change. Against internal photoemission, the conduction edges of insulators other than silica lay 0.5 eV too low on silicon, on average, and 0.5 eV too high on germanium. Barriers for holes were 0.7 eV too high on average, and Al₂O₃'s and HfO₂'s on silicon 0.9 to 2.3 eV too high. Nine of the alloy channels weren't compared, SiGe among them. The channel's gap, which the barrier for electrons subtracts, is unchecked, as are the density, the permittivity and the bonds.", "properties": {}}, "caveats": ["The potential feels no long-range field, and it sets where the ions near the interface end up, and so the interface's dipole. Melting eight pairs again in r²SCAN moved their mean barriers by up to 0.7 eV, and the standard errors leave that out.", "A stack has a gap if r²SCAN gives it over 0.3 eV at its one k-point. The others are averaged in, and the mean is unsound if they are the majority.", "By our own rule, a cell is partly crystallised if its cations' strongest Bragg peak is over half a perfect crystal's. Glassy ones have 0.15 to 0.4 of it, and some lie between.", "The hybrid's gaps of these glasses can miss those of real films by about 2 eV either way. Silica's is 9.9 eV against a measured 8.9 (Afanas'ev and Stesmans, 2000)."], "this_stack": {"electron_barrier_ev": 2.575, "hole_barrier_ev": 1.36, "r2scan_gap_at_one_k_point_ev": 0.497}, "mean_of_all_stacks": {"electron_barrier_ev": 2.326, "hole_barrier_ev": 1.612, "percent_with_a_gap": 50.0}, "partly_crystallised": false, "strongest_bragg_peak_of_the_cations": 0.292, "mean_atom_of_the_channel_faces": {"bonds_to_insulator_anions": 2.0, "bonds_to_insulator_cations": 0.125, "bonds_along_the_face": 0.0, "share_with_under_four_bonds": 0.0}, "largest_force_left_ev_angstrom": 0.102, "quench_ps": 14.1, "structure_from_learned_potential": {"lattice_angstrom": [[11.361, 0.0, 0.0], [0.0, 11.361, 0.0], [0.0, 0.0, 32.145]], "sites_fractional": [["Ge", 0.9878, 0.0061, 0.437], ["Ge", 0.2657, 0.269, 0.438], ["Ge", 0.0226, 0.5079, 0.4378], ["Ge", 0.2267, 0.7292, 0.4412], ["Ge", 0.5283, 0.9946, 0.4514], ["Ge", 0.7189, 0.2054, 0.4528], ["Ge", 0.4935, 0.4833, 0.4375], ["Ge", 0.7907, 0.7711, 0.4431], ["Ge", 0.1304, 0.3737, 0.3928], ["Ge", 0.3828, 0.1104, 0.4044], ["Ge", 0.1248, 0.8783, 0.3979], ["Ge", 0.3769, 0.6269, 0.3976], ["Ge", 0.634, 0.3585, 0.4016], ["Ge", 0.8592, 0.1296, 0.3972], ["Ge", 0.6359, 0.8741, 0.4], ["Ge", 0.8837, 0.6256, 0.3971], ["Ge", 0.9954, 0.2483, 0.3538], ["Ge", 0.254, 0.0009, 0.3554], ["Ge", 0.0025, 0.753, 0.3529], ["Ge", 0.2537, 0.5043, 0.352], ["Ge", 0.4996, 0.244, 0.3562], ["Ge", 0.7478, 0.9993, 0.3526], ["Ge", 0.5042, 0.7532, 0.3552], ["Ge", 0.7503, 0.4967, 0.3562], ["Ge", 0.125, 0.125, 0.3092], ["Ge", 0.375, 0.375, 0.3092], ["Ge", 0.125, 0.625, 0.3092], ["Ge", 0.375, 0.875, 0.3092], ["Ge", 0.625, 0.125, 0.3092], ["Ge", 0.875, 0.375, 0.3092], ["Ge", 0.625, 0.625, 0.3092], ["Ge", 0.875, 0.875, 0.3092], ["Ge", 0.0, 0.0, 0.2651], ["Ge", 0.25, 0.25, 0.2651], ["Ge", 0.0, 0.5, 0.2651], ["Ge", 0.25, 0.75, 0.2651], ["Ge", 0.5, 0.0, 0.2651], ["Ge", 0.75, 0.25, 0.2651], ["Ge", 0.5, 0.5, 0.2651], ["Ge", 0.75, 0.75, 0.2651], ["Ge", 0.125, 0.375, 0.2209], ["Ge", 0.375, 0.125, 0.2209], ["Ge", 0.125, 0.875, 0.2209], ["Ge", 0.375, 0.625, 0.2209], ["Ge", 0.625, 0.375, 0.2209], ["Ge", 0.875, 0.125, 0.2209], ["Ge", 0.625, 0.875, 0.2209], ["Ge", 0.875, 0.625, 0.2209], ["Ge", 0.0, 0.25, 0.1767], ["Ge", 0.25, 0.0, 0.1767], ["Ge", 0.0, 0.75, 0.1767], ["Ge", 0.25, 0.5, 0.1767], ["Ge", 0.5, 0.25, 0.1767], ["Ge", 0.75, 0.0, 0.1767], ["Ge", 0.5, 0.75, 0.1767], ["Ge", 0.75, 0.5, 0.1767], ["Ge", 0.125, 0.125, 0.1325], ["Ge", 0.375, 0.375, 0.1325], ["Ge", 0.125, 0.625, 0.1325], ["Ge", 0.375, 0.875, 0.1325], ["Ge", 0.625, 0.125, 0.1325], ["Ge", 0.875, 0.375, 0.1325], ["Ge", 0.625, 0.625, 0.1325], ["Ge", 0.875, 0.875, 0.1325], ["Ge", 0.9984, 0.0019, 0.0872], ["Ge", 0.2521, 0.2481, 0.0871], ["Ge", 0.999, 0.502, 0.0911], ["Ge", 0.2514, 0.7544, 0.0868], ["Ge", 0.5056, 0.9965, 0.0864], ["Ge", 0.743, 0.2571, 0.0894], ["Ge", 0.4914, 0.5114, 0.0874], ["Ge", 0.7448, 0.7583, 0.0839], ["Ge", 0.1299, 0.3878, 0.0477], ["Ge", 0.3783, 0.1187, 0.043], ["Ge", 0.1317, 0.8856, 0.0421], ["Ge", 0.3906, 0.6522, 0.0396], ["Ge", 0.6095, 0.3784, 0.0455], ["Ge", 0.8733, 0.1371, 0.0469], ["Ge", 0.6309, 0.8944, 0.033], ["Ge", 0.8822, 0.6274, 0.046], ["Ge", 0.9796, 0.2875, 0.0063], ["Ge", 0.2674, 0.9927, 0.9934], ["Ge", 0.034, 0.7277, 0.0033], ["Ge", 0.2483, 0.5235, 0.0049], ["Ge", 0.5143, 0.2303, 0.9984], ["Ge", 0.7473, 0.058, 0.9924], ["Ge", 0.4743, 0.8072, 0.9852], ["Ge", 0.7599, 0.4853, 0.0068], ["O", 0.094, 0.3856, 0.632], ["O", 0.3227, 0.4948, 0.6284], ["O", 0.5243, 0.8755, 0.4931], ["Mg", 0.4353, 0.8266, 0.6975], ["N", 0.626, 0.096, 0.4794], ["O", 0.0051, 0.038, 0.8861], ["O", 0.1998, 0.2789, 0.4879], ["Lu", 0.38, 0.6785, 0.5974], ["Mg", 0.1606, 0.226, 0.621], ["Mg", 0.7307, 0.3261, 0.9339], ["O", 0.9391, 0.8527, 0.71], ["O", 0.5381, 0.5391, 0.486], ["O", 0.4712, 0.2377, 0.7552], ["Mg", 0.1475, 0.5347, 0.9211], ["Mg", 0.4147, 0.7383, 0.7816], ["Lu", 0.4232, 0.4179, 0.7741], ["O", 0.3271, 0.4811, 0.7225], ["O", 0.4782, 0.027, 0.8941], ["Lu", 0.7075, 0.3691, 0.8385], ["O", 0.5953, 0.4727, 0.7912], ["O", 0.5395, 0.7502, 0.7403], ["Lu", 0.3864, 0.7312, 0.8885], ["Mg", 0.6562, 0.7884, 0.7804], ["Lu", 0.9947, 0.7084, 0.7582], ["Mg", 0.4246, 0.5247, 0.6749], ["Mg", 0.0015, 0.6937, 0.5975], ["O", 0.5899, 0.3222, 0.8954], ["Mg", 0.0283, 0.0903, 0.9418], ["Mg", 0.7435, 0.5469, 0.7636], ["O", 0.9868, 0.719, 0.535], ["O", 0.7832, 0.2597, 0.4999], ["Mg", 0.2358, 0.5014, 0.837], ["O", 0.7265, 0.1972, 0.8092], ["O", 0.2329, 0.6227, 0.8808], ["Lu", 0.494, 0.2358, 0.6885], ["O", 0.8524, 0.3895, 0.6574], ["O", 0.295, 0.761, 0.7297], ["Mg", 0.1736, 0.51, 0.597], ["Mg", 0.2002, 0.9043, 0.7395], ["Mg", 0.409, 0.0488, 0.579], ["O", 0.7431, 0.5797, 0.7011], ["Mg", 0.9868, 0.3586, 0.9042], ["Lu", 0.6532, 0.2098, 0.5525], ["Mg", 0.3606, 0.8903, 0.5185], ["O", 0.9509, 0.016, 0.7983], ["Mg", 0.3091, 0.9993, 0.9011], ["Mg", 0.6387, 0.6308, 0.9121], ["O", 0.4199, 0.2613, 0.9525], ["Mg", 0.5709, 0.7041, 0.5049], ["Mg", 0.8513, 0.8729, 0.8193], ["O", 0.245, 0.0763, 0.6048], ["Mg", 0.1521, 0.6603, 0.5242], ["N", 0.6456, 0.1698, 0.9691], ["Lu", 0.8848, 0.8796, 0.9087], ["O", 0.0094, 0.2241, 0.5548], ["Mg", 0.6159, 0.6952, 0.6914], ["O", 0.5078, 0.3463, 0.552], ["O", 0.9757, 0.5289, 0.9049], ["N", 0.8175, 0.7097, 0.789], ["Mg", 0.1358, 0.722, 0.843], ["O", 0.4459, 0.9967, 0.6857], ["O", 0.2693, 0.549, 0.5444], ["Mg", 0.9629, 0.2636, 0.4975], ["Mg", 0.1768, 0.7192, 0.6752], ["N", 0.0798, 0.5949, 0.7077], ["Mg", 0.4525, 0.4157, 0.9193], ["O", 0.5882, 0.0388, 0.5722], ["Mg", 0.8657, 0.9696, 0.7455], ["O", 0.8378, 0.2877, 0.8878], ["Mg", 0.8719, 0.6212, 0.9386], ["Lu", 0.0465, 0.1648, 0.7614], ["Lu", 0.708, 0.4904, 0.6393], ["O", 0.2068, 0.0816, 0.9509], ["O", 0.5275, 0.7433, 0.9394], ["Mg", 0.3017, 0.0662, 0.6637], ["O", 0.4805, 0.1607, 0.6255], ["O", 0.3602, 0.8657, 0.5792], ["O", 0.3451, 0.058, 0.5207], ["O", 0.9853, 0.885, 0.6202], ["O", 0.2036, 0.061, 0.7678], ["N", 0.3506, 0.888, 0.9629], ["O", 0.3785, 0.3799, 0.4542], ["Lu", 0.835, 0.8231, 0.6552], ["O", 0.2474, 0.8608, 0.8673], ["Lu", 0.1781, 0.1289, 0.5336], ["O", 0.8186, 0.9631, 0.5426], ["O", 0.2598, 0.2918, 0.5708], ["O", 0.7447, 0.7061, 0.4913], ["O", 0.2472, 0.1053, 0.8543], ["O", 0.009, 0.515, 0.5684], ["O", 0.7862, 0.7237, 0.9015], ["Lu", 0.6096, 0.0126, 0.6441], ["O", 0.8037, 0.0157, 0.6428], ["O", 0.7216, 0.5243, 0.9546], ["O", 0.2904, 0.2478, 0.6693], ["Lu", 0.5809, 0.9441, 0.8504], ["N", 0.1772, 0.7016, 0.6111], ["O", 0.0213, 0.2512, 0.8208], ["O", 0.284, 0.4515, 0.9575], ["N", 0.5467, 0.4003, 0.6586], ["O", 0.6593, 0.146, 0.6969], ["O", 0.1204, 0.8256, 0.7863], ["O", 0.8655, 0.6471, 0.6321], ["O", 0.9021, 0.8808, 0.4605], ["Mg", 0.9228, 0.5471, 0.6793], ["O", 0.7052, 0.5425, 0.8632], ["Lu", 0.1723, 0.4089, 0.6915], ["O", 0.4951, 0.033, 0.8014], ["O", 0.1803, 0.9359, 0.6775], ["Mg", 0.9519, 0.8802, 0.5211], ["Lu", 0.8756, 0.6118, 0.8465], ["Mg", 0.6601, 0.9579, 0.526], ["Lu", 0.832, 0.1936, 0.6678], ["Lu", 0.8747, 0.5679, 0.5272], ["O", 0.864, 0.0253, 0.9566], ["Mg", 0.0097, 0.4174, 0.7892], ["Mg", 0.2238, 0.6025, 0.7548], ["O", 0.299, 0.3327, 0.8149], ["Mg", 0.2308, 0.2781, 0.9451], ["O", 0.009, 0.1492, 0.6392], ["O", 0.7873, 0.2179, 0.5974], ["O", 0.7529, 0.4738, 0.5689], ["Mg", 0.5928, 0.495, 0.5445], ["O", 0.0323, 0.1057, 0.4757], ["Lu", 0.8714, 0.1332, 0.8477], ["O", 0.2581, 0.7762, 0.4922], ["O", 0.1628, 0.3645, 0.8939], ["O", 0.9278, 0.103, 0.7163], ["Mg", 0.1735, 0.257, 0.8491], ["Lu", 0.3495, 0.1415, 0.7982], ["O", 0.9819, 0.8047, 0.8559], ["O", 0.8554, 0.3687, 0.9842], ["O", 0.4603, 0.686, 0.6597], ["O", 0.0706, 0.3344, 0.7388], ["O", 0.6523, 0.8386, 0.663], ["Lu", 0.9186, 0.0584, 0.5862], ["O", 0.4773, 0.5608, 0.8906], ["O", 0.7694, 0.9678, 0.8637], ["Lu", 0.9374, 0.3572, 0.5958], ["O", 0.535, 0.6477, 0.5604], ["Lu", 0.1739, 0.8978, 0.6022], ["O", 0.0793, 0.9705, 0.5493], ["Lu", 0.6284, 0.1086, 0.7647], ["Mg", 0.5367, 0.1691, 0.9157], ["Mg", 0.5522, 0.588, 0.8359], ["O", 0.9574, 0.7643, 0.9584], ["Lu", 0.115, 0.966, 0.8352], ["O", 0.0448, 0.258, 0.9563], ["Lu", 0.3302, 0.3913, 0.5215], ["O", 0.132, 0.6146, 0.9809], ["O", 0.721, 0.947, 0.7764], ["Mg", 0.0137, 0.9954, 0.6727], ["N", 0.0865, 0.576, 0.8048], ["O", 0.1265, 0.6125, 0.4611], ["Lu", 0.4087, 0.3327, 0.6114], ["N", 0.52, 0.7681, 0.8341], ["O", 0.9522, 0.4432, 0.4816], ["O", 0.3548, 0.5829, 0.7998], ["O", 0.8466, 0.454, 0.8015]]}, "structure_after_r2scan": {"lattice_angstrom": [[11.361, 0.0, 0.0], [0.0, 11.361, 0.0], [0.0, 0.0, 32.145]], "sites_fractional": [["Ge", 0.9873, 0.9998, 0.4356], ["Ge", 0.2658, 0.2659, 0.4364], ["Ge", 0.0216, 0.5023, 0.4367], ["Ge", 0.224, 0.7219, 0.4406], ["Ge", 0.5285, 0.991, 0.4496], ["Ge", 0.7155, 0.2023, 0.4542], ["Ge", 0.4906, 0.4785, 0.4359], ["Ge", 0.7899, 0.7671, 0.4421], ["Ge", 0.1294, 0.3694, 0.3919], ["Ge", 0.3801, 0.1059, 0.4043], ["Ge", 0.125, 0.8731, 0.3976], ["Ge", 0.3758, 0.6237, 0.3972], ["Ge", 0.6314, 0.3543, 0.4017], ["Ge", 0.8581, 0.1265, 0.398], ["Ge", 0.6362, 0.8719, 0.3989], ["Ge", 0.8824, 0.621, 0.3968], ["Ge", 0.9929, 0.2453, 0.3532], ["Ge", 0.2523, 0.9981, 0.3546], ["Ge", 0.0004, 0.7503, 0.3525], ["Ge", 0.2519, 0.5023, 0.3514], ["Ge", 0.4977, 0.2413, 0.3558], ["Ge", 0.7478, 0.9988, 0.3519], ["Ge", 0.5029, 0.7514, 0.3544], ["Ge", 0.7481, 0.4935, 0.3556], ["Ge", 0.125, 0.125, 0.3092], ["Ge", 0.375, 0.375, 0.3092], ["Ge", 0.125, 0.625, 0.3092], ["Ge", 0.375, 0.875, 0.3092], ["Ge", 0.625, 0.125, 0.3092], ["Ge", 0.875, 0.375, 0.3092], ["Ge", 0.625, 0.625, 0.3092], ["Ge", 0.875, 0.875, 0.3092], ["Ge", 0.0, 0.0, 0.2651], ["Ge", 0.25, 0.25, 0.2651], ["Ge", 0.0, 0.5, 0.2651], ["Ge", 0.25, 0.75, 0.2651], ["Ge", 0.5, 0.0, 0.2651], ["Ge", 0.75, 0.25, 0.2651], ["Ge", 0.5, 0.5, 0.2651], ["Ge", 0.75, 0.75, 0.2651], ["Ge", 0.125, 0.375, 0.2209], ["Ge", 0.375, 0.125, 0.2209], ["Ge", 0.125, 0.875, 0.2209], ["Ge", 0.375, 0.625, 0.2209], ["Ge", 0.625, 0.375, 0.2209], ["Ge", 0.875, 0.125, 0.2209], ["Ge", 0.625, 0.875, 0.2209], ["Ge", 0.875, 0.625, 0.2209], ["Ge", 0.0, 0.25, 0.1767], ["Ge", 0.25, 0.0, 0.1767], ["Ge", 0.0, 0.75, 0.1767], ["Ge", 0.25, 0.5, 0.1767], ["Ge", 0.5, 0.25, 0.1767], ["Ge", 0.75, 0.0, 0.1767], ["Ge", 0.5, 0.75, 0.1767], ["Ge", 0.75, 0.5, 0.1767], ["Ge", 0.125, 0.125, 0.1325], ["Ge", 0.375, 0.375, 0.1325], ["Ge", 0.125, 0.625, 0.1325], ["Ge", 0.375, 0.875, 0.1325], ["Ge", 0.625, 0.125, 0.1325], ["Ge", 0.875, 0.375, 0.1325], ["Ge", 0.625, 0.625, 0.1325], ["Ge", 0.875, 0.875, 0.1325], ["Ge", 0.9986, 0.0004, 0.0878], ["Ge", 0.2516, 0.2481, 0.088], ["Ge", 0.9986, 0.5013, 0.0914], ["Ge", 0.2513, 0.754, 0.0872], ["Ge", 0.5052, 0.9958, 0.0866], ["Ge", 0.7433, 0.2561, 0.0897], ["Ge", 0.4926, 0.5095, 0.0879], ["Ge", 0.7451, 0.7571, 0.0846], ["Ge", 0.1283, 0.3847, 0.048], ["Ge", 0.3762, 0.1187, 0.0438], ["Ge", 0.1305, 0.8842, 0.042], ["Ge", 0.3882, 0.6483, 0.0402], ["Ge", 0.6085, 0.3755, 0.0453], ["Ge", 0.8727, 0.1341, 0.0477], ["Ge", 0.6303, 0.8908, 0.0335], ["Ge", 0.8807, 0.626, 0.0461], ["Ge", 0.9782, 0.2834, 0.0073], ["Ge", 0.2692, 0.9905, 0.9943], ["Ge", 0.0328, 0.7254, 0.0037], ["Ge", 0.2453, 0.5209, 0.0061], ["Ge", 0.5145, 0.2254, 0.9987], ["Ge", 0.7469, 0.0552, 0.9938], ["Ge", 0.4726, 0.8003, 0.987], ["Ge", 0.7594, 0.4816, 0.0077], ["O", 0.0884, 0.3777, 0.6315], ["O", 0.3142, 0.4899, 0.6289], ["O", 0.5201, 0.8701, 0.4896], ["Mg", 0.4302, 0.8227, 0.696], ["N", 0.6224, 0.0906, 0.4787], ["O", 0.0027, 0.0325, 0.8871], ["O", 0.1973, 0.2711, 0.4856], ["Lu", 0.3748, 0.6706, 0.5956], ["Mg", 0.1573, 0.2183, 0.6198], ["Mg", 0.7302, 0.3254, 0.9339], ["O", 0.938, 0.8458, 0.7104], ["O", 0.5393, 0.5358, 0.4835], ["O", 0.4691, 0.2315, 0.7528], ["Mg", 0.1481, 0.5275, 0.921], ["Mg", 0.4123, 0.7359, 0.7811], ["Lu", 0.4233, 0.4117, 0.7723], ["O", 0.3226, 0.4762, 0.7221], ["O", 0.4766, 0.0221, 0.8941], ["Lu", 0.7054, 0.3649, 0.8381], ["O", 0.595, 0.4661, 0.7909], ["O", 0.5365, 0.748, 0.7398], ["Lu", 0.3855, 0.7271, 0.8885], ["Mg", 0.6539, 0.7832, 0.7799], ["Lu", 0.9928, 0.6997, 0.7585], ["Mg", 0.4189, 0.5213, 0.6744], ["Mg", 0.9959, 0.6886, 0.5956], ["O", 0.5886, 0.3177, 0.8962], ["Mg", 0.0264, 0.0845, 0.9426], ["Mg", 0.7426, 0.5418, 0.7634], ["O", 0.9826, 0.711, 0.5329], ["O", 0.7807, 0.2562, 0.4999], ["Mg", 0.2387, 0.4996, 0.8356], ["O", 0.7239, 0.1919, 0.8098], ["O", 0.2329, 0.6163, 0.881], ["Lu", 0.4963, 0.2294, 0.6854], ["O", 0.8479, 0.3807, 0.6567], ["O", 0.2935, 0.7581, 0.7307], ["Mg", 0.1672, 0.5028, 0.5961], ["Mg", 0.1927, 0.8962, 0.7393], ["Mg", 0.4062, 0.0342, 0.5788], ["O", 0.7417, 0.575, 0.7009], ["Mg", 0.9873, 0.352, 0.9025], ["Lu", 0.6314, 0.1984, 0.5612], ["Mg", 0.3583, 0.884, 0.5168], ["O", 0.9482, 0.0119, 0.7988], ["Mg", 0.3071, 0.9965, 0.8999], ["Mg", 0.6366, 0.6258, 0.9121], ["O", 0.4193, 0.2567, 0.9535], ["Mg", 0.5678, 0.6998, 0.5032], ["Mg", 0.8489, 0.8689, 0.8193], ["O", 0.2467, 0.0681, 0.6046], ["Mg", 0.1498, 0.6548, 0.525], ["N", 0.645, 0.1652, 0.9701], ["Lu", 0.8819, 0.8749, 0.909], ["O", 0.0052, 0.2152, 0.5538], ["Mg", 0.6105, 0.6879, 0.6911], ["O", 0.4981, 0.3461, 0.5509], ["O", 0.9757, 0.522, 0.9062], ["N", 0.8149, 0.7045, 0.7894], ["Mg", 0.1324, 0.7148, 0.8433], ["O", 0.4436, 0.9918, 0.6786], ["O", 0.2688, 0.5434, 0.5438], ["Mg", 0.9574, 0.2547, 0.4969], ["Mg", 0.1668, 0.714, 0.6727], ["N", 0.0775, 0.588, 0.7065], ["Mg", 0.4507, 0.4106, 0.9186], ["O", 0.5849, 0.015, 0.5724], ["Mg", 0.8633, 0.9636, 0.7453], ["O", 0.8364, 0.2828, 0.8883], ["Mg", 0.8721, 0.6158, 0.9392], ["Lu", 0.045, 0.1593, 0.7618], ["Lu", 0.705, 0.4851, 0.6387], ["O", 0.2067, 0.0779, 0.952], ["O", 0.523, 0.7325, 0.9418], ["Mg", 0.2909, 0.0572, 0.6645], ["O", 0.5052, 0.1707, 0.6178], ["O", 0.3546, 0.8559, 0.5769], ["O", 0.3439, 0.0516, 0.5198], ["O", 0.9814, 0.8738, 0.6188], ["O", 0.2027, 0.0561, 0.7649], ["N", 0.3532, 0.8858, 0.965], ["O", 0.3769, 0.3754, 0.453], ["Lu", 0.8346, 0.8113, 0.6557], ["O", 0.2443, 0.8552, 0.8687], ["Lu", 0.1758, 0.1227, 0.5322], ["O", 0.8183, 0.9553, 0.5405], ["O", 0.253, 0.2851, 0.5694], ["O", 0.7417, 0.7037, 0.4898], ["O", 0.245, 0.0993, 0.8529], ["O", 0.0051, 0.5054, 0.5662], ["O", 0.7836, 0.7183, 0.9034], ["Lu", 0.6132, 0.0006, 0.6425], ["O", 0.8055, 0.0056, 0.6434], ["O", 0.721, 0.5179, 0.9555], ["O", 0.2952, 0.2389, 0.6663], ["Lu", 0.5794, 0.9416, 0.8491], ["N", 0.1718, 0.6942, 0.6082], ["O", 0.0212, 0.2467, 0.8219], ["O", 0.2811, 0.4468, 0.9593], ["N", 0.5426, 0.399, 0.6586], ["O", 0.6595, 0.1372, 0.6965], ["O", 0.1149, 0.8214, 0.787], ["O", 0.8636, 0.6374, 0.6308], ["O", 0.9037, 0.8733, 0.4586], ["Mg", 0.9211, 0.5381, 0.6781], ["O", 0.702, 0.5378, 0.8637], ["Lu", 0.1681, 0.4059, 0.6908], ["O", 0.4915, 0.0291, 0.8002], ["O", 0.1753, 0.9243, 0.6766], ["Mg", 0.9519, 0.8728, 0.5197], ["Lu", 0.8713, 0.608, 0.8469], ["Mg", 0.6603, 0.9518, 0.524], ["Lu", 0.8316, 0.1861, 0.6678], ["Lu", 0.8714, 0.5594, 0.5258], ["O", 0.8622, 0.0186, 0.9583], ["Mg", 0.0097, 0.4132, 0.789], ["Mg", 0.2237, 0.5987, 0.7538], ["O", 0.3024, 0.3281, 0.8152], ["Mg", 0.2291, 0.2723, 0.9466], ["O", 0.0085, 0.139, 0.6382], ["O", 0.7838, 0.2066, 0.5977], ["O", 0.7493, 0.4679, 0.5679], ["Mg", 0.5899, 0.4891, 0.5429], ["O", 0.0316, 0.0975, 0.4748], ["Lu", 0.8694, 0.1285, 0.848], ["O", 0.2543, 0.7703, 0.4911], ["O", 0.1639, 0.3548, 0.8959], ["O", 0.9275, 0.0968, 0.7165], ["Mg", 0.1754, 0.2536, 0.8491], ["Lu", 0.3465, 0.1371, 0.7962], ["O", 0.9784, 0.7987, 0.857], ["O", 0.8541, 0.3645, 0.9865], ["O", 0.4548, 0.6818, 0.6586], ["O", 0.0699, 0.3282, 0.7387], ["O", 0.6522, 0.8287, 0.6625], ["Lu", 0.9146, 0.0501, 0.585], ["O", 0.4745, 0.5559, 0.8908], ["O", 0.7667, 0.9638, 0.8645], ["Lu", 0.9321, 0.3495, 0.5944], ["O", 0.5311, 0.6426, 0.5583], ["Lu", 0.1701, 0.8904, 0.6007], ["O", 0.0776, 0.9642, 0.5482], ["Lu", 0.6271, 0.1062, 0.7642], ["Mg", 0.5368, 0.1636, 0.9159], ["Mg", 0.5469, 0.5827, 0.8352], ["O", 0.9582, 0.7604, 0.9584], ["Lu", 0.1121, 0.9596, 0.8359], ["O", 0.0421, 0.2519, 0.9577], ["Lu", 0.325, 0.3851, 0.5206], ["O", 0.1314, 0.613, 0.982], ["O", 0.7176, 0.9429, 0.7768], ["Mg", 0.0086, 0.9869, 0.6717], ["N", 0.0886, 0.5701, 0.8045], ["O", 0.1258, 0.6052, 0.4601], ["Lu", 0.4003, 0.3301, 0.6108], ["N", 0.5189, 0.7648, 0.8345], ["O", 0.9498, 0.4363, 0.4796], ["O", 0.3593, 0.578, 0.7995], ["O", 0.8459, 0.4486, 0.8021]]}, "definitions": "The barrier for holes is the channel's valence edge less the insulator's, and that for electrons is the insulator's conduction edge less the channel's. By our own rule, the glass's valence edge passes over one filled level for every 20 anions, which in oxides usually puts it 0.2 to 0.7 eV under the highest, and with nitrogen can put it further. Its conduction edge passes over up to as many empty levels that are spread over fewer than ten atoms.", "run_times": ["r²SCAN and HSE06 on the channel's crystal in our DFT code (8 atoms): 44 s on 16 vCPUs (Intel Xeon).", "melt, quench and vibrations of the glass with PET-MAD, 6 runs (118 atoms): 1,874 to 3,359 s each on 4 vCPUs (AMD EPYC, Intel Xeon).", "r²SCAN relaxation of the glass in our DFT code, 6 runs (118 atoms): 185 to 870 s each on 16 vCPUs (AMD EPYC, Intel Xeon).", "levels of the glass in our DFT code, once with HSE06 and twice with dielectric-dependent PBE0, 6 runs (118 atoms): 615 to 1,138 s each on 16 vCPUs (AMD EPYC, Intel Xeon).", "melt and quench of the insulator on the channel with PET-MAD, 10 runs (247 atoms): 731 to 3,007 s each on 16 vCPUs (AMD EPYC, Intel Xeon).", "r²SCAN relaxation of the stack in our DFT code, 10 runs (247 atoms): 397 to 1,429 s each on 16 vCPUs (AMD EPYC, Intel Xeon)."]}